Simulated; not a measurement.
{"formula": "Mn2Co2Ni2InAl", "space_group": "P-4m2", "property": "magnetocrystalline anisotropy and orbital moments", "method": {"name": "r²SCAN with spin–orbit coupling, in the projected form, by second variation, summed by tetrahedra, without the spins' canting", "program": "dft", "known_error": "On 20 ferromagnetic metals in our tests, given their measured structures and orders, it had the measured easy direction for 16 and the anisotropy constant within a factor of two for 10, but another order can reverse its sign. r²SCAN has no unique form for spins that can tilt. On 60 random magnets with small cells, in the DFT code but with smearing, older PAW data and coarser k-meshes, the spin–orbit part in its multicollinear form, which we trust less, differed from the projected form's by a median of 21%, and had the other sign for 6."}, "notes": ["The anisotropy is for 0 K, and includes the dipolar energy. We haven't tested the orbital moments against measurements.", "An element's sites are numbered as they come in the structure.", "The remaining notes are on the crystal's structure and ground state.", "r²SCAN puts the magnetic metals Cr, Fe and Co too low in energy beside many of their compounds, so one that has been made can seem unstable, most of all where that element is among its competing phases.", "r²SCAN can give a metal moments that are too large, or that the real one lacks, and can choose the wrong order."], "caution": "Some of these results are doubtful; see the notes after them.", "structure": {"cell": {"a": 4.134, "c": 5.922}, "sites": [["Mn", "1a", 0, 0, 0], ["Mn", "1c", 0.5, 0.5, 0.5], ["Co", "2g", 0, 0.5, 0.2657], ["Ni", "2g", 0, 0.5, 0.7335], ["In", "1b", 0.5, 0.5, 0], ["Al", "1d", 0, 0, 0.5]], "relaxed_in": "r²SCAN", "starting_structure": "a calculated one from the Open Quantum Materials Database"}, "values": {"anisotropy_constant_MJ_per_m3": -0.016, "anisotropy_energy_meV_per_magnetic_atom": -0.0017, "easy_plane_at_right_angles_to": "c", "direction_is_clear_of_the_k_point_error": false, "spin_magnetisation_T": 1.17, "orbital_moments_μB": {"spins along c": {"Mn1": 0.016, "Mn2": 0.015, "Co": 0.042, "Ni": 0.025}, "spins along a": {"Mn1": 0.015, "Mn2": 0.016, "Co": 0.042, "Ni": 0.025}}}, "ground_state": {"method": "r²SCAN", "program": "dft", "energy_above_hull_meV_per_atom": 42, "magnetic_order": "ferromagnetic"}, "notes_on_the_results": {"notes": ["Spin–orbit coupling is added to the collinear state by second variation. In r²SCAN the spin moments within atomic spheres are Mn1 3.62, Mn2 3.32, Co 1.35, Ni 0.55, In −0.06, Al −0.09 μB. The magnetic atoms are taken to be those of Mn1, Mn2, Co and Ni.", "The spins come out lying in the plane at right angles to c. Along c they cost 0.0017 meV per magnetic atom more, so K = −0.0158 MJ/m³, to within about 0.0125 from the k-points and how they are summed. K is too near its error, so which direction is easier isn't settled.", "In meV per magnetic atom, the energy along a less that along c is made of −0.0013 from spin–orbit coupling in second variation with smearing, −0.0006 from removing the smearing and +0.0002 from the dipolar fields between the atoms (without a sample's shape). Half the change in each element's spin–orbit energy is Mn +0.0024, Co +0.0009, Ni −0.0006, In −0.0040, Al +0.0001. That splits what two elements cause together equally between them, and would add up to the first part if second order were exact.", "Orbital moments are means over a site's atoms, projected on orthogonalised (Löwdin) atomic orbitals, in second variation, and positive where parallel to the atom's spin.", "The anisotropy field 2|K|/M would be 0.0340 T, but no field, magnetic hardness or energy product is given as a value, since K's sign isn't settled.", "The elements' parts nearly cancel, so second variation may be far off a self-consistent result.", "The dipolar part is summed over the spin density of the run without spin–orbit coupling. It leaves out each atom's field on itself, taking an atom to be all the points that lie nearest to it. With touching spheres as the atoms, it would be +0.0003 meV per magnetic atom, in place of +0.0002.", "In its projected form, r²SCAN sees the spin density only along the direction that is being tested, so a tilt of the spins away from that direction has no exchange field. Symmetry lets the spins cant when they lie along some of these directions. The projected form leaves out the energy of that canting, which can exceed the whole anisotropy, and reverse its sign.", "The finest k-mesh has 4,536 points. The directions' energies are summed on it by tetrahedra, which have no smearing but converge more slowly with the k-mesh. The density, the spin and orbital moments and the elements' shares have a Gaussian smearing of 0.1 eV. The PAW data and the cutoff, of 561 eV, are the defaults of the DFT code."]}, "run_times": {"this_property": ["r²SCAN single point (8 atoms, 567 k-points, spin-polarised): 75 s on 4 vCPUs (Intel Xeon).", "NumPy and SciPy, dipolar sum over the spin density: 6 s on 4 vCPUs (Intel Xeon).", "r²SCAN single point with force-theorem magnetic anisotropy, continued from the converged state (8 atoms, 567 k-points, 4,536-point k-mesh for the non-self-consistent bands, spin-polarised): 12 min on 4 vCPUs (Intel Xeon).", "Together these used 53 vCPU-minutes."]}}